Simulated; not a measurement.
{"material": "V₂AlC on GaN(0001)", "family": "contacts to nitride semiconductors", "design": {"semiconductor": "GaN", "face": "(0001)", "contact": "V2AlC"}, "name": "V₂AlC on GaN(0001)", "semiconductor": "GaN", "semiconductor_face": "(0001)", "contact": "V2AlC", "contact_structure": "MAX phase", "contact_space_group": "P6_3/mmc", "spin": "none, so any magnetic order is left out", "terminating_element": null, "segregated_element": null, "method": "Periodic cells of alternating semiconductor and contact, each with two interfaces and its own orientation of the contact, which takes the strain. The learned potential PET-MAD chose each cell's endings and arrangement. Our DFT code then relaxed all but the semiconductor's middle in r²SCAN (PAW, 480 eV). A barrier joins r²SCAN's Fermi level to the bulk's HSE06 band edges through the electrostatic potential in that middle, with spin–orbit coupling in the valence edge. It is the named face's, and the interface energy is the mean of that face's and the opposite one's. The interface energy is against the bulk semiconductor and the strained contact, whose strain energy is the learned potential's, at the chemical potentials given, which are in the middle of any range that is left free, and against the pure element for any added atoms. That with no reservoir has each cell at the potentials that favour it least, of those that the two crystals allow. A relaxation has settled once its forces are under 0.12 eV/Å and the next step promises under 0.03 eV, or once they are under 0.35 eV/Å and two steps have gained under 0.03 eV.", "check_against_measurements": {"summary": "This method failed its comparison with measurements on such contacts. Against published electron barriers of 13 contacts on GaN and AlN, it was 1.16 eV off (root mean square), though studies of n-type and p-type layers differ by more than that among themselves. Within one study, the difference between two contacts was 1.00 eV off, which is worse than the 0.42 eV of predicting none. AlGaN₂, BN, most compounds and interface energies are unchecked. That comparison came before the search was made to favour stoichiometric faces, and a rerun of most of its cases was still worse than predicting none. The calculated gaps of GaN and AlN are 3.15 and 5.61 eV, against a measured 3.43 (Liu et al., MRS Proceedings) and 6.02 (Physical Review B 82, 075208, 2010). So these values are this method's, and aren't known to be a real contact's.", "properties": {}}, "notes": ["with one cell, the barrier is that of the arrangement found, and another search could give a different one", "on this polar face the barrier is rough, as the potential's slope in the semiconductor's middle is followed in a straight line to the face", "every interface is clean and at 0 K; the search lets the outer 3 to 4 Å of each crystal mix, which for a reactive metal can take up most or all of the contact, as that may be only 11 Å thick", "the search is short and can miss the lowest arrangement, and the barriers have no image lowering or band bending", "the k-mesh is shifted to leave out the zone's centre, so states at a band's very edge aren't sampled; a negative barrier means that the Fermi level lies in the band, and its size is rough", "VASP supplied the band edges' small steps from the k-mesh to the true extrema, and the spin–orbit shift", "in choosing the cells, any more or less N than a stoichiometric face has was priced at whichever end of the semiconductor's range of chemical potentials favours it least", "the search could add or remove outer atoms, so the element that meets the contact needn't be the one that usually ends this face"], "caution": "Some of these results are doubtful; see the notes after them.", "electron_barrier_eV": -0.25, "hole_barrier_eV": 3.41, "hse06_band_gap_eV": 3.15, "interface_energy_J_per_m2": 0.98, "interface_energy_with_no_reservoir_J_per_m2": 1.87, "values_are": "means over the cells", "cells_without_a_result": 0, "barrier_standard_error_eV": 0.27, "barrier_standard_error_is": "from the 0.27 eV by which such a contact's cells usually scatter", "chemical_potentials_against_the_elements_eV": {"Ga": -0.65, "N": -0.65, "V": -0.41, "Al": -0.82, "C": -0.82}, "cells": [{"contact_face": "(0001)", "contact_strains_percent": [-2.5, -2.5], "area_angstrom2": 61.6, "formula": "C27Al26Ga56N64V55", "electron_barrier_eV": -0.25, "hole_barrier_eV": 3.41, "interface_energy_J_per_m2": 0.98, "rough_electron_barrier_at_the_opposite_face_eV": 0.47, "k_mesh": [4, 4, 1], "largest_force_eV_per_angstrom": 0.086, "relaxation_settled": true, "thickest_mixed_layer_angstrom": 0.7, "contact_atoms": 108, "contact_atoms_over_3.6_angstrom_from_the_semiconductors": 70, "structure_from_the_learned_potential": {"lattice_angstrom": [[-1.594, 8.284, 0.0], [-6.377, -5.523, 0.0], [-1.263, -1.901, 41.696]], "species": ["V", "V", "V", "V", "V", "V", "V", "V", "V", "N", "Al", "Al", "Al", "Al", "Al", "Al", "Al", "N", "N", "N", "N", "N", "N", "N", "Ga", "Ga", "Ga", "Ga", "Ga", "Ga", "Ga", "N", "N", "N", "N", "N", "N", "N", "Ga", "Ga", "Ga", "Ga", "Ga", "Ga", "Ga", "N", "N", "N", "N", "N", "N", "N", "Ga", "Ga", "Ga", "Ga", "Ga", "Ga", "Ga", "N", "N", "N", "N", "N", "N", "N", "Ga", "Ga", "Ga", "Ga", "Ga", "Ga", "Ga", "N", "N", "N", "N", "N", "N", "N", "Ga", "Ga", "Ga", "Ga", "Ga", "Ga", "Ga", "N", "N", "N", "N", "N", "N", "N", "Ga", "Ga", "Ga", "Ga", "Ga", "Ga", "Ga", "N", "N", "N", "N", "N", "N", "N", "Ga", "Ga", "Ga", "Ga", "Ga", "Ga", "Ga", "Ga", "Ga", "Ga", "N", "N", "N", "N", "N", "N", "N", "Ga", "Ga", "Ga", "Ga", "V", "Al", "N", "N", "N", "N", "N", "N", "N", "V", "V", "V", "V", "V", "V", "V", "V", "V", "C", "C", "C", "C", "C", "C", "C", "C", "C", "V", "V", "V", "V", "V", "V", "V", "V", "V", "Al", "Al", "Al", "Al", "Al", "Al", "Al", "Al", "Al", "V", "V", "V", "V", "V", "V", "V", "V", "V", "C", "C", "C", "C", "C", "C", "C", "C", "C", "V", "V", "V", "V", "V", "V", "V", "V", "V", "Al", "Al", "Al", "Al", "Al", "Al", "Al", "Al", "Al", "V", "V", "V", "V", "V", "V", "V", "V", "V", "C", "C", "C", "C", "C", "C", "C", "C", "C"], "cartesian_positions_angstrom": [[-7.01, -0.307, -14.759], [-3.127, 6.224, -14.76], [-7.384, 2.357, -14.759], [-4.292, -1.223, -14.678], [-6.351, -3.115, -14.676], [-5.28, 4.331, -14.677], [-4.777, 1.474, -14.661], [-2.068, 0.644, -14.661], [-2.705, 3.404, -14.66], [-1.592, 6.441, -13.216], [-3.332, -0.035, -12.588], [-1.482, 2.66, -12.587], [-4.778, -2.761, -12.579], [-4.738, 2.902, -12.587], [-0.485, -0.038, -12.569], [-2.9, 5.116, -12.565], [-6.166, 0.444, -12.564], [-3.162, 5.483, -10.739], [-0.041, 0.001, -10.741], [-6.35, 0.04, -10.737], [-4.778, -2.76, -10.704], [-3.206, -0.011, -10.706], [-4.779, 2.788, -10.706], [-1.568, 2.75, -10.706], [-3.184, 1.843, -10.053], [-1.611, -0.957, -10.044], [-4.769, 4.616, -10.034], [-6.394, 1.88, -10.043], [-1.547, 4.604, -10.041], [-4.794, -0.918, -10.034], [-6.366, -3.695, -10.035], [-3.185, 1.842, -8.118], [-6.38, 1.851, -8.118], [-1.596, -0.93, -8.118], [-1.58, 4.604, -8.116], [-4.777, 4.609, -8.106], [-6.37, -3.687, -8.107], [-4.786, -0.92, -8.106], [-3.188, 0.001, -7.455], [-1.589, 2.76, -7.454], [-4.779, 2.765, -7.455], [-0.005, -0.001, -7.448], [-6.372, 0.009, -7.447], [-3.18, 5.519, -7.447], [-4.78, -2.76, -7.445], [-4.781, -2.761, -5.51], [-6.375, 0.003, -5.513], [-3.186, 0.0, -5.517], [-4.782, 2.761, -5.517], [-0.001, -0.001, -5.513], [-1.593, 2.762, -5.517], [-3.185, 5.521, -5.513], [-6.376, -3.681, -4.862], [-1.591, 4.602, -4.862], [-4.78, -0.919, -4.862], [-6.375, 1.843, -4.862], [-1.594, -0.921, -4.862], [-3.187, 1.842, -4.864], [-4.78, 4.602, -4.862], [-6.377, -3.682, -2.917], [-1.594, 4.602, -2.917], [-4.783, -0.92, -2.917], [-6.377, 1.841, -2.917], [-1.594, -0.92, -2.917], [-3.188, 1.841, -2.917], [-4.783, 4.602, -2.917], [-4.783, -2.761, -2.277], [-6.377, 0.0, -2.277], [-3.188, 0.0, -2.277], [-4.783, 2.761, -2.277], [0.0, 0.0, -2.277], [-1.594, 2.761, -2.277], [-3.188, 5.522, -2.277], [-4.783, -2.761, -0.32], [-6.377, 0.0, -0.32], [-3.188, 0.0, -0.32], [-4.783, 2.761, -0.32], [0.0, 0.0, -0.32], [-1.594, 2.761, -0.32], [-3.188, 5.522, -0.32], [-6.377, -3.682, 0.32], [-1.594, 4.602, 0.32], [-4.783, -0.92, 0.32], [-6.377, 1.841, 0.32], [-1.594, -0.92, 0.32], [-3.188, 1.841, 0.32], [-4.783, 4.602, 0.32], [-6.377, -3.682, 2.277], [-1.594, 4.602, 2.277], [-4.783, -0.92, 2.277], [-6.377, 1.841, 2.277], [-1.594, -0.92, 2.277], [-3.188, 1.841, 2.277], [-4.783, 4.602, 2.277], [-4.783, -2.761, 2.917], [-6.377, 0.0, 2.917], [-3.188, 0.0, 2.917], [-4.783, 2.761, 2.917], [0.0, 0.0, 2.917], [-1.594, 2.761, 2.917], [-3.188, 5.522, 2.917], [-4.742, -2.773, 4.882], [-6.343, 0.034, 4.893], [-3.203, -0.03, 4.887], [-4.812, 2.779, 4.93], [-0.028, -0.033, 4.864], [-1.617, 2.758, 5.064], [-3.182, 5.54, 4.881], [-6.286, -3.748, 5.419], [-1.572, 4.721, 5.459], [-4.788, -0.948, 5.51], [-6.418, 1.872, 5.536], [-1.615, -0.918, 5.542], [-3.302, 1.761, 5.473], [-4.731, 4.622, 5.544], [-1.605, 2.754, 7.254], [-6.266, 0.17, 8.076], [-4.727, -2.878, 8.095], [-1.616, -0.979, 7.462], [-6.496, 1.947, 7.531], [-6.347, -3.738, 7.394], [-4.675, 4.655, 7.545], [-1.497, 4.646, 7.497], [-4.827, -0.993, 7.461], [-3.244, 1.809, 7.592], [-0.225, 0.058, 8.3], [-3.042, 5.548, 8.305], [-4.916, 2.853, 8.134], [-3.219, -0.456, 8.357], [-6.695, -1.931, 9.366], [-2.866, 1.814, 9.453], [-1.267, 0.634, 9.932], [-2.38, 6.064, 10.056], [-6.085, -0.282, 10.014], [-3.356, -1.363, 10.061], [-5.41, -3.148, 10.0], [-4.816, 2.706, 10.004], [-1.945, 3.3, 10.133], [-1.885, 7.608, 11.256], [-1.331, 4.908, 11.285], [-3.906, 5.84, 11.315], [-5.473, 1.184, 11.278], [-5.996, 3.904, 11.296], [-4.927, -1.589, 11.251], [-0.714, 2.049, 11.31], [-2.82, 0.183, 11.331], [-3.406, 3.028, 11.476], [-7.091, 0.888, 12.449], [-6.012, -4.672, 12.465], [-1.775, -0.99, 12.497], [-3.919, -2.837, 12.484], [-4.448, -0.039, 12.473], [-2.861, 4.558, 12.559], [-6.571, -1.892, 12.489], [-2.318, 1.78, 12.55], [-4.986, 2.697, 12.606], [-6.594, 2.388, 13.6], [-6.041, -0.372, 13.584], [-2.292, 6.081, 13.641], [-5.514, -3.119, 13.598], [-1.236, 0.557, 13.635], [-3.4, -1.285, 13.624], [-4.455, 4.268, 13.653], [-1.747, 3.325, 13.648], [-3.907, 1.448, 13.646], [-4.979, -1.592, 15.795], [-0.719, 2.088, 15.812], [-6.048, 3.931, 15.81], [-2.846, 0.242, 15.815], [-1.784, 7.612, 15.818], [-5.514, 1.162, 15.807], [-3.911, 5.778, 15.815], [-1.248, 4.853, 15.81], [-3.377, 3.01, 15.816], [-6.036, -0.371, 17.999], [-1.786, 3.311, 17.998], [-5.506, -3.13, 18.0], [-3.913, 1.469, 17.997], [-1.255, 0.55, 18.001], [-6.569, 2.39, 18.001], [-3.383, -1.291, 17.998], [-2.317, 6.072, 18.001], [-4.445, 4.232, 17.998], [-6.57, -1.905, 19.15], [-2.318, 1.777, 19.148], [-6.038, -4.666, 19.149], [-4.444, -0.064, 19.15], [-1.787, -0.984, 19.149], [-7.101, 0.856, 19.15], [-3.913, -2.825, 19.15], [-2.85, 4.538, 19.15], [-4.975, 2.698, 19.149], [-4.974, -1.598, 20.304], [-0.722, 2.083, 20.306], [-6.038, 3.925, 20.306], [-2.847, 0.243, 20.303], [-1.785, 7.608, 20.306], [-5.505, 1.165, 20.304], [-3.912, 5.767, 20.304], [-1.253, 4.846, 20.305], [-3.38, 3.003, 20.303], [-6.032, -0.366, 22.49], [-1.784, 3.308, 22.486], [-5.508, -3.128, 22.499], [-3.913, 1.463, 22.489], [-1.257, 0.548, 22.499], [-6.566, 2.392, 22.499], [-3.388, -1.286, 22.49], [-2.317, 6.078, 22.486], [-4.449, 4.231, 22.486], [-4.977, -1.589, 24.704], [-0.732, 2.069, 24.687], [-6.048, 3.936, 24.687], [-2.86, 0.237, 24.706], [-1.773, 7.607, 24.687], [-5.5, 1.158, 24.705], [-3.931, 5.788, 24.655], [-1.228, 4.847, 24.656], [-3.394, 2.977, 24.656], [-6.606, -1.917, 25.836], [-2.334, 1.749, 25.851], [-6.04, -4.665, 25.825], [-4.446, -0.062, 25.886], [-1.76, -1.007, 25.836], [-7.072, 0.86, 25.851], [-3.932, -2.798, 25.85], [-2.852, 4.539, 25.711], [-4.972, 2.735, 25.836]]}, "structure_relaxed_in_r2scan": {"lattice_angstrom": [[-1.594, 8.284, 0.0], [-6.377, -5.523, 0.0], [-1.244, -1.956, 41.655]], "species": ["V", "V", "V", "V", "V", "V", "V", "V", "V", "N", "Al", "Al", "Al", "Al", "Al", "Al", "Al", "N", "N", "N", "N", "N", "N", "N", "Ga", "Ga", "Ga", "Ga", "Ga", "Ga", "Ga", "N", "N", "N", "N", "N", "N", "N", "Ga", "Ga", "Ga", "Ga", "Ga", "Ga", "Ga", "N", "N", "N", "N", "N", "N", "N", "Ga", "Ga", "Ga", "Ga", "Ga", "Ga", "Ga", "N", "N", "N", "N", "N", "N", "N", "Ga", "Ga", "Ga", "Ga", "Ga", "Ga", "Ga", "N", "N", "N", "N", "N", "N", "N", "Ga", "Ga", "Ga", "Ga", "Ga", "Ga", "Ga", "N", "N", "N", "N", "N", "N", "N", "Ga", "Ga", "Ga", "Ga", "Ga", "Ga", "Ga", "N", "N", "N", "N", "N", "N", "N", "Ga", "Ga", "Ga", "Ga", "Ga", "Ga", "Ga", "Ga", "Ga", "Ga", "N", "N", "N", "N", "N", "N", "N", "Ga", "Ga", "Ga", "Ga", "V", "Al", "N", "N", "N", "N", "N", "N", "N", "V", "V", "V", "V", "V", "V", "V", "V", "V", "C", "C", "C", "C", "C", "C", "C", "C", "C", "V", "V", "V", "V", "V", "V", "V", "V", "V", "Al", "Al", "Al", "Al", "Al", "Al", "Al", "Al", "Al", "V", "V", "V", "V", "V", "V", "V", "V", "V", "C", "C", "C", "C", "C", "C", "C", "C", "C", "V", "V", "V", "V", "V", "V", "V", "V", "V", "Al", "Al", "Al", "Al", "Al", "Al", "Al", "Al", "Al", "V", "V", "V", "V", "V", "V", "V", "V", "V", "C", "C", "C", "C", "C", "C", "C", "C", "C"], "cartesian_positions_angstrom": [[-7.001, -0.269, -14.802], [-3.1, 6.229, -14.799], [-7.394, 2.345, -14.784], [-4.274, -1.207, -14.636], [-6.346, -3.1, -14.649], [-5.27, 4.334, -14.638], [-4.783, 1.476, -14.65], [-2.05, 0.633, -14.65], [-2.691, 3.417, -14.666], [-1.584, 6.438, -13.219], [-3.338, 0.025, -12.572], [-1.523, 2.615, -12.579], [-4.776, -2.769, -12.568], [-4.701, 2.893, -12.571], [-0.442, 0.009, -12.594], [-3.006, 5.14, -12.6], [-6.128, 0.354, -12.596], [-3.172, 5.488, -10.73], [-0.038, -0.001, -10.729], [-6.354, 0.029, -10.73], [-4.782, -2.763, -10.657], [-3.209, -0.002, -10.661], [-4.773, 2.78, -10.66], [-1.583, 2.742, -10.665], [-3.188, 1.84, -10.03], [-1.614, -0.95, -10.066], [-4.775, 4.613, -10.041], [-6.392, 1.869, -10.069], [-1.56, 4.598, -10.072], [-4.795, -0.922, -10.042], [-6.371, -3.696, -10.044], [-3.188, 1.84, -8.077], [-6.384, 1.848, -8.108], [-1.597, -0.932, -8.106], [-1.583, 4.603, -8.11], [-4.777, 4.608, -8.083], [-6.374, -3.69, -8.085], [-4.79, -0.92, -8.084], [-3.19, -0.006, -7.464], [-1.589, 2.762, -7.466], [-4.786, 2.764, -7.465], [-0.007, -0.005, -7.463], [-6.377, 0.007, -7.464], [-3.18, 5.517, -7.463], [-4.782, -2.762, -7.459], [-4.782, -2.762, -5.501], [-6.377, 0.003, -5.506], [-3.187, -0.003, -5.505], [-4.785, 2.76, -5.506], [-0.002, -0.003, -5.506], [-1.593, 2.763, -5.506], [-3.185, 5.52, -5.506], [-6.377, -3.683, -4.874], [-1.592, 4.602, -4.872], [-4.783, -0.92, -4.874], [-6.378, 1.842, -4.872], [-1.595, -0.923, -4.872], [-3.188, 1.84, -4.877], [-4.782, 4.601, -4.874], [-6.377, -3.682, -2.917], [-1.594, 4.602, -2.917], [-4.783, -0.92, -2.917], [-6.377, 1.841, -2.917], [-1.594, -0.92, -2.917], [-3.188, 1.841, -2.917], [-4.783, 4.602, -2.917], [-4.783, -2.761, -2.277], [-6.377, 0.0, -2.277], [-3.188, 0.0, -2.277], [-4.783, 2.761, -2.277], [0.0, 0.0, -2.277], [-1.594, 2.761, -2.277], [-3.188, 5.522, -2.277], [-4.783, -2.761, -0.32], [-6.377, 0.0, -0.32], [-3.188, 0.0, -0.32], [-4.783, 2.761, -0.32], [0.0, 0.0, -0.32], [-1.594, 2.761, -0.32], [-3.188, 5.522, -0.32], [-6.377, -3.682, 0.32], [-1.594, 4.602, 0.32], [-4.783, -0.92, 0.32], [-6.377, 1.841, 0.32], [-1.594, -0.92, 0.32], [-3.188, 1.841, 0.32], [-4.783, 4.602, 0.32], [-6.377, -3.682, 2.277], [-1.594, 4.602, 2.277], [-4.783, -0.92, 2.277], [-6.377, 1.841, 2.277], [-1.594, -0.92, 2.277], [-3.188, 1.841, 2.277], [-4.783, 4.602, 2.277], [-4.783, -2.761, 2.917], [-6.377, 0.0, 2.917], [-3.188, 0.0, 2.917], [-4.783, 2.761, 2.917], [0.0, 0.0, 2.917], [-1.594, 2.761, 2.917], [-3.188, 5.522, 2.917], [-4.783, -2.738, 4.874], [-6.359, 0.059, 4.867], [-3.215, 0.027, 4.875], [-4.828, 2.803, 4.883], [-0.052, 0.021, 4.864], [-1.631, 2.805, 4.905], [-3.201, 5.577, 4.854], [-6.379, -3.67, 5.462], [-1.592, 4.715, 5.451], [-4.79, -0.897, 5.538], [-6.44, 1.901, 5.532], [-1.643, -0.883, 5.573], [-3.27, 1.844, 5.512], [-4.757, 4.65, 5.517], [-1.682, 2.921, 7.588], [-6.305, 0.202, 8.122], [-4.724, -2.837, 8.059], [-1.673, -0.919, 7.492], [-6.541, 1.992, 7.502], [-6.437, -3.634, 7.421], [-4.694, 4.717, 7.484], [-1.525, 4.782, 7.405], [-4.842, -0.946, 7.48], [-3.316, 2.028, 7.467], [-0.248, 0.114, 8.283], [-3.049, 5.612, 8.307], [-4.999, 2.946, 8.084], [-3.259, -0.47, 8.526], [-6.56, -2.022, 9.45], [-3.205, 1.772, 9.376], [-1.028, 0.444, 10.031], [-2.36, 5.909, 10.093], [-6.044, -0.312, 10.014], [-3.314, -1.544, 10.114], [-5.278, -3.287, 9.996], [-4.819, 2.648, 9.962], [-1.933, 3.116, 9.999], [-1.83, 7.495, 11.293], [-1.29, 4.768, 11.3], [-3.861, 5.732, 11.361], [-5.444, 1.095, 11.272], [-5.937, 3.823, 11.26], [-4.9, -1.706, 11.285], [-0.663, 1.96, 11.28], [-2.78, 0.095, 11.207], [-3.338, 2.935, 11.447], [-7.028, 0.774, 12.456], [-5.952, -4.773, 12.463], [-1.737, -1.077, 12.513], [-3.888, -2.942, 12.511], [-4.402, -0.123, 12.447], [-2.817, 4.442, 12.573], [-6.526, -1.997, 12.524], [-2.278, 1.687, 12.51], [-4.93, 2.606, 12.588], [-6.544, 2.288, 13.604], [-5.983, -0.461, 13.596], [-2.242, 5.982, 13.643], [-5.475, -3.224, 13.615], [-1.202, 0.455, 13.606], [-3.341, -1.37, 13.616], [-4.413, 4.163, 13.658], [-1.715, 3.219, 13.648], [-3.852, 1.353, 13.629], [-4.931, -1.664, 15.81], [-0.681, 2.008, 15.821], [-6.005, 3.856, 15.816], [-2.802, 0.171, 15.818], [-1.745, 7.542, 15.82], [-5.466, 1.092, 15.807], [-3.868, 5.71, 15.82], [-1.205, 4.783, 15.819], [-3.338, 2.936, 15.82], [-6.002, -0.433, 17.993], [-1.753, 3.247, 17.996], [-5.472, -3.196, 17.996], [-3.881, 1.408, 17.997], [-1.222, 0.486, 17.997], [-6.532, 2.326, 17.997], [-3.347, -1.352, 17.995], [-2.283, 6.01, 17.995], [-4.411, 4.168, 17.998], [-6.534, -1.959, 19.145], [-2.284, 1.724, 19.147], [-6.003, -4.72, 19.147], [-4.409, -0.117, 19.147], [-1.751, -1.038, 19.147], [-7.066, 0.803, 19.146], [-3.878, -2.879, 19.147], [-2.815, 4.485, 19.146], [-4.941, 2.644, 19.149], [-4.94, -1.643, 20.298], [-0.688, 2.039, 20.301], [-6.004, 3.88, 20.301], [-2.814, 0.2, 20.3], [-1.749, 7.563, 20.3], [-5.47, 1.119, 20.3], [-3.877, 5.723, 20.298], [-1.218, 4.8, 20.298], [-3.346, 2.96, 20.299], [-5.997, -0.412, 22.469], [-1.753, 3.257, 22.471], [-5.482, -3.178, 22.482], [-3.886, 1.412, 22.472], [-1.227, 0.496, 22.486], [-6.536, 2.344, 22.486], [-3.364, -1.332, 22.469], [-2.285, 6.034, 22.469], [-4.426, 4.185, 22.469], [-4.947, -1.623, 24.679], [-0.697, 2.025, 24.673], [-6.026, 3.905, 24.671], [-2.831, 0.199, 24.682], [-1.736, 7.576, 24.677], [-5.473, 1.126, 24.681], [-3.909, 5.768, 24.612], [-1.182, 4.819, 24.614], [-3.372, 2.932, 24.61], [-6.569, -1.958, 25.808], [-2.31, 1.702, 25.832], [-6.008, -4.704, 25.838], [-4.418, -0.106, 25.881], [-1.734, -1.037, 25.814], [-7.033, 0.817, 25.842], [-3.904, -2.832, 25.828], [-2.823, 4.499, 25.637], [-4.946, 2.685, 25.809]]}}], "notes_on_the_results": {"notes": ["in cell 1 one or more of the contact's atoms have at least four N neighbours, as in their nitride, which the mixed layer's thickness can miss; the barrier is that of this reacted interface", "in cell 1 the two interfaces together hold much more N than the semiconductor's formula gives, as the search could add and remove atoms; a real contact with less N to draw on could have another barrier", "at electron barriers under 0.29 eV the Fermi level is inside r²SCAN's own conduction band, whose electrons may hold the barrier up", "the search could add or remove atoms at the chemical potentials given, as if from a reservoir, and the interface energy includes what that gained; had the two crystals been their only source, with pure elements left over, the same cells would give 1.87 J/m², or less if those elements reacted in turn"]}, "run_times": ["structure search with the learned potential PET-MAD, 2 runs (111 to 228 atoms): 667 to 1,375 s each on 16 vCPUs (AMD EPYC).", "r²SCAN relaxation in our DFT code (228 atoms): 418 s on 16 vCPUs (AMD EPYC).", "r²SCAN single point in our DFT code (228 atoms): 741 s on 60 vCPUs (AMD EPYC)."]}